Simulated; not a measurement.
{"formula": "Hf4Zr2In3C3", "space_group": "C2/c", "property": "electric field gradients and quadrupole couplings", "method": {"name": "r²SCAN", "program": "dft", "known_error": "In our tests on 74 crystals, 83 quadrupole couplings of various elements lay typically 10% from the measured ones, and within 25% four times in five, though small ones can be far off."}, "notes": ["The gradients are for atoms at rest. Vzz is the tensor's principal value of largest size. A coupling is the size of eQVzz/h, for the isotope's tabulated quadrupole moment Q (Stone, IAEA, INDC(NDS)-0833, 2021). A site's number counts its element's sites in the structure's order.", "Spin–orbit coupling is left out, which can move the gradients at and beside Hf and In. In our tests it moved some heavy elements' by next to nothing, and Bi's in Bi₂Se₃ by over half."], "values": {"sites": {"Hf1": {"Vzz_1e21_V_per_m2": 11.4, "asymmetry": 0.03, "isotope": "177Hf", "quadrupole_coupling_size_MHz": 929, "highest_NQR_line_MHz": 199}, "Hf2": {"Vzz_1e21_V_per_m2": 11.4, "asymmetry": 0.03, "isotope": "177Hf", "quadrupole_coupling_size_MHz": 929, "highest_NQR_line_MHz": 199}, "Zr": {"Vzz_1e21_V_per_m2": 4.75, "asymmetry": 0.03, "isotope": "91Zr", "quadrupole_coupling_size_MHz": 20.2, "highest_NQR_line_MHz": 6.07}, "In1": {"Vzz_1e21_V_per_m2": -26.2, "asymmetry": 0.06, "Vzz_axis": "at 37° to its shortest bond (to Hf)", "isotope": "115In", "quadrupole_coupling_size_MHz": 489, "highest_NQR_line_MHz": 81.4}, "In2": {"Vzz_1e21_V_per_m2": -26.2, "asymmetry": 0.06, "Vzz_axis": "at 37° to its shortest bond (to Hf)", "isotope": "115In", "quadrupole_coupling_size_MHz": 489, "highest_NQR_line_MHz": 81.5}, "C1": {"Vzz_1e21_V_per_m2": 0.25, "asymmetry": 0.41}, "C2": {"Vzz_1e21_V_per_m2": 0.23, "asymmetry": 0.33}}}, "structure": {"cell": {"a": 9.991, "b": 5.768, "c": 15.24, "beta": 102.62}, "sites": [["Hf", "8f", 0.1104, 0.0848, 0.0814], ["Hf", "8f", 0.2236, 0.0825, 0.4186], ["Zr", "8f", 0.0545, 0.4174, 0.9158], ["In", "4e", 0, 0.9239, 0.25], ["In", "8f", 0.1703, 0.4132, 0.2503], ["C", "4c", 0.25, 0.25, 0], ["C", "8f", 0.0844, 0.2467, 0.5]], "relaxed_in": "r²SCAN", "starting_structure": "a calculated one from the Open Quantum Materials Database"}, "ground_state": {"method": "r²SCAN", "program": "dft", "energy_above_hull_meV_per_atom": 0, "magnetic_order": "none"}, "notes_on_the_results": {"notes": ["By Löwdin's projections, In1's p orbital along the axis of Vzz holds 1.07 electrons, and the two across it 0.63 each on average; In2's p orbital along the axis of Vzz holds 1.07 electrons, and the two across it 0.63 each on average. These counts move charge from anions to cations, so they compare only between sites with like neighbours, and to about 0.03 electron. In our tests such counts followed large changes of a gradient, but not always those of about 10%.", "At Hf1, Hf2, Zr, C1 and C2, a coarser mesh of k-points may change the gradient by up to a quarter, or by 0.04 × 10²¹ V/m² where it is small."]}, "run_times": {"this_property": ["r²SCAN single point with electric field gradients, 2 runs (24 atoms): 54 s (225 k-points) and 1.7 min (484 k-points) on 16 vCPUs (Intel Xeon).", "r²SCAN single point (24 atoms, 225 k-points): 63 s on 16 vCPUs (Intel Xeon).", "Together these used 58 vCPU-minutes."]}}